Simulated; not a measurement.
{"formula": "SrCo2P2", "space_group": "I4/mmm", "property": "optical response and colour of a metal", "method": {"name": "r²SCAN", "program": "dft", "known_error": "In our tests on 21 metals, its reflectance near 633 nm missed the measured one by 4 percentage points in the median, but by 19 to 28 in copper, TiN and AuAl₂, and in an earlier test by 38 in VN."}, "notes": ["The spectrum is that of independent particles, without local fields or spin–orbit coupling. The free electrons' damping isn't calculated, but taken as 0.1 eV. The transitions between bands are smeared by 0.1 eV, and their lifetimes, which would smooth peaks and dips, are left out.", "A reflectance is a flat surface's at normal incidence, and the colour is that of its mirror reflection in daylight. They and ε are means over polarisations. The film is free-standing and has that mean ε, and the sunlight is AM1.5G. The sphere is far smaller than the wavelength, and a value for a range is a mean over photon energy.", "These are the figures of the magnetic order that is given, and can change much with that order. The plasma energy and colour can be far off if the moments are false.", "The lowest plasmon is taken as the first energy at which ε₁ rises through zero with an ε₂ under 2, or under 5 if that zero is sharp. The strongest peak of energy loss can lie far higher. Over 8 eV ε₁ often grazes zero, so the plasmon can be many eV wide, and another zero could have counted. Its energy hasn't been tested against measurement.", "The remaining notes are on the crystal's structure and ground state.", "r²SCAN can give a metal moments that are too large, or that the real one lacks, and can choose the wrong order."], "caution": "The crystal's structure or ground state is in some doubt; see the notes after the results.", "structure": {"cell": {"a": 3.791, "c": 11.459}, "sites": [["Sr", "2a", 0, 0, 0], ["Co", "4d", 0, 0.5, 0.25], ["P", "4e", 0, 0, 0.3462]], "relaxed_in": "r²SCAN", "starting_structure": "a measured one from the Crystallography Open Database"}, "values": {"unscreened_plasma_energy_of_free_electrons_eV": 4.4, "least_unscreened_plasma_energy_over_polarisations_eV": 2.9, "polarisation_of_plasmon_and_onset": "across c", "lowest_plasmon_eV": 16.56, "interband_onset_eV": null, "reflectance_percent": {"450 nm": 35, "550 nm": 42, "633 nm": 43, "650 nm": 45}, "permittivity_at_633_nm": {"ε1": 0.37, "ε2": 9.9}, "interband_ε2": {"0.5 eV": 25, "0.75 eV": 25, "1 eV": 15, "1.25 eV": 18, "1.5 eV": 13, "2 eV": 9.7, "3 eV": 5.7, "5 eV": 8.0}, "colour_CIELAB": {"L*": 70, "a*": -2, "b*": 7, "C*": 7}, "sunlight_absorbed_by_an_opaque_piece_percent": 49, "daylight_through_a_10_nm_film_percent": 40, "width_of_hyperbolic_range_eV": 0.0, "absorption_of_a_small_sphere_in_water_um2_per_um3": {"400 to 700 nm": 25, "700 to 1350 nm": 9.8}, "mean_interband_ε2_from_800_to_2500_nm": 19}, "ground_state": {"method": "r²SCAN", "program": "dft", "energy_above_hull_meV_per_atom": 0, "magnetic_order": "ferromagnetic", "kind_of_order_is_decided_in_this_method": false}, "notes_on_the_results": {"notes": ["The free electrons' plasma energy is 4.40 eV (5.0 across c and 2.9 along c). The plasmon is given for light polarised across c, where the crystal conducts best. That polarisation's ε₁ first rises through zero at 1.77 eV, but with an ε₂ of 12 that is too damped to count as a plasmon. The lowest zero that is sharp, or has little loss, is the plasmon at 16.56 eV.", "Up to 8 eV, the mean ε₂ of the transitions between bands has local peaks of 29 at 0.6 eV and 8.1 at 5.2 eV. For light polarised across c, the ε₂ of the transitions between bands is already over 1 at 0.3 eV, the lowest energy that is looked at, so no onset is given. A clear window, in which it stays under 1 just above the plasmon, is looked for only where the plasmon lies under 5 eV.", "At 633 nm, by axis, ε is 1.6 + 13i across c and −2.0 + 4.5i along c.", "Between 0.5 and 5 eV, a small sphere of it in water absorbs with its most prominent peak at 3.84 eV, where its cross-section for each volume is 38 μm² per μm³ and ε is −0.06 + 5.5i for the polarisation that absorbs most. The sphere's plasmon needs ε₁ near −3.5 and a small ε₂.", "From 6.09 eV to 7.69 eV, ε₁ is negative for one polarisation and positive for another, and that is the widest of several such stretches. But to count as hyperbolic it has to be larger in size than ε₂ in both, and no such range is 0.05 eV wide. Within that stretch it comes nearest at 6.54 eV, where ε is 0.49 + 4.1i across c and −0.80 + 6.7i along c.", "The remaining notes are on the crystal's structure and ground state.", "The magnetic order is undecided, since the lowest states are too close to rank with confidence."]}, "run_times": {"this_property": ["r²SCAN single point with independent-particle optics (5 atoms, 1,600 k-points, 41 empty bands, spin-polarised): 7.9 min on 4 vCPUs (AMD EPYC)."]}}